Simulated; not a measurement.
{"formula": "NbVO4", "space_group": "Cmm2", "property": "refractive index and optical absorption", "method": {"name": "r²SCAN+U by independent particles, moved to HSE06's gap, without excitons, local fields, phonons or spin–orbit coupling", "program": "dft", "known_error": "We have no test on magnets, and in our tests on 54 other crystals with direct gaps over 1.2 eV, it missed the refractive index measured below the gap by 3% on average."}, "notes": ["In a magnet one shift for all transitions is crude, and those within an ion's own shell, which colour many such crystals, are missing.", "HSE06 can hold up moments and open a false gap in a compound that is really a metal, as many with one d electron or a mixed valence are.", "The onsets share the error of HSE06's gap. In our tests on seven magnetic oxides of Ti or V, HSE06's gap was 0.9 to 2.2 eV wider than the measured one.", "The remaining notes are on the crystal's structure and ground state.", "In our tests on oxides, the gap in r²SCAN with a U missed measured ones by 0.5 eV on average, and was about as often too wide as too narrow.", "r²SCAN+U can choose the wrong magnetic order, or give one to a crystal that really has none."], "caution": "Some of these results are doubtful; see the notes after them.", "structure": {"cell": {"a": 6.504, "b": 6.677, "c": 3.077}, "sites": [["Nb", "2a", 0, 0, 0], ["V", "2b", 0, 0.5, 0.4561], ["O", "4d", 0.3003, 0, 0.9463], ["O", "4e", 0, 0.1953, 0.4558]], "relaxed_in": "r²SCAN+U (U = 1 eV on V)", "starting_structure": "a calculated one from the Materials Project"}, "values": {"refractive_index_at_long_wavelengths": 2.38, "electronic_permittivity": 5.67, "refractive_index_at_589_nm": 2.55, "refractive_index_at_589_nm_by_polarisation": {"along a": 2.73, "along b": 2.32, "along c": 2.58}, "birefringence_at_long_wavelengths": 0.309, "birefringence_at_589_nm": 0.411, "abbe_number": null, "onset_of_direct_absorption_at_1_per_μm_eV": 2.66, "onset_above_band_gap_eV": 0.76, "onset_of_direct_absorption_at_10_per_μm_eV": 2.75, "direct_absorption_at_589_nm_per_μm": 0, "efficiency_of_an_ideal_solar_cell_0.5_μm_thick_by_direct_absorption_percent": 6.3}, "ground_state": {"method": "r²SCAN+U", "program": "dft", "energy_above_hull_meV_per_atom": 34, "magnetic_order": "antiferromagnetic"}, "notes_on_the_results": {"notes": ["Every transition is moved up by 1.31 eV, which makes the least direct gap 2.66 eV, as in HSE06. The band gap in HSE06 is 1.90 eV, and without phonons nothing is absorbed between the two.", "The transition across r²SCAN+U's least direct gap is forbidden or nearly so: its Kane energy 2|p|²/m is under 0.01 eV. No transition at that point up to 3.0 eV higher has a mean Kane energy of 1 eV. But absorption is strong just above that gap, so the transition across the least direct gap doesn't describe the edge.", "The polarisations' onsets lie close together: their spread, from where one reaches 1 per μm to where all do, is 0.06 eV.", "Up to 10 eV, the mean ε₂, smoothed, has peaks of 2.3 at 2.9 eV, 3.9 at 3.5 eV, 8.1 at 6.5 eV and 6.1 at 9.2 eV.", "The mean index rises by 0.2447 from 656 to 486 nm, for an Abbe number of 6.3, which doesn't count, since the crystal absorbs at or near those wavelengths.", "Sunlight (AM1.5G) offers 16.9 mA/cm² above the band gap of 1.90 eV, of which a film 500 nm thick on a mirror, with no reflection at its front, absorbs 4.4 by direct transitions. With only the radiative loss of a perfect absorber with that gap, a film's efficiency would be 6.3%. With so indirect a gap a real film also absorbs with a phonon's help, as silicon does, and could be far more efficient.", "The order of its spins splits polarisations that the given structure makes alike, so the spread of the onsets is unsure, and the birefringence may owe something to that order.", "The remaining notes are on the crystal's structure and ground state.", "The crystal lies 34 meV per atom above another structure of this formula, one from OQMD in space group C2/m."]}, "run_times": {"this_property": ["HSE06 single point with band energies (12 atoms, 70 k-points, bands at 10 k-points, spin-polarised): 80 s on 16 vCPUs (AMD EPYC).", "r²SCAN+U single point with independent-particle optics, 2 runs (12 atoms, 288 k-points, spin-polarised): 22 s (1 k-point for the optics, 36 empty bands) and 3.5 min (52 empty bands) on 16 vCPUs (AMD EPYC).", "Together these used 83 vCPU-minutes."]}}